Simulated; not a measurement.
{"formula": "CaV2O4", "space_group": "P1", "property": "effective masses", "method": {"name": "r²SCAN+U without spin–orbit coupling or phonons, as the bare bands' conductivity masses, averaged over each edge's carriers at 300 K", "program": "The DFT code and BoltzTraP2 26.3.1"}, "notes": ["A carrier's mass is the harmonic mean over directions.", "The distance to the next band is the least at one k-point, among the states within 0.1 eV of the edge.", "The moments are held in their order, which a real crystal may have lost at 300 K. Another order, even of nearly the same energy, can halve or double a heavy mass.", "Values are capped at 50 mₑ. A heavier mass is only rough, and the interpolation's noise can make it far too light.", "These masses can depend strongly on the U, and with the same U two codes differed by a quarter in one of our tests. Real carriers in such a crystal may hop as small polarons, which are left out.", "The remaining notes are on the crystal's structure and ground state.", "In our tests on oxides, the gap in r²SCAN with a U missed measured ones by 0.5 eV on average, and was about as often too wide as too narrow.", "r²SCAN+U can choose the wrong magnetic order, or give one to a crystal that really has none.", "With a U, an order of the d orbitals can distort a crystal far more than it really does."], "caution": "Some of these results are doubtful; see the notes after them.", "values": {"electron_mass_mₑ": "over 50", "electron_masses_by_direction_mₑ": {"at 3° from [1−10]": 32, "at 3° from [110]": "over 50", "along c": "over 50"}, "electron_density_of_states_mass_mₑ": 14, "effective_density_of_conduction_states_at_300_K_per_cm3": 1.3e+21, "distance_to_the_next_conduction_band_of_its_spin_eV": 0.01, "hole_mass_mₑ": 8.3, "hole_masses_by_direction_mₑ": {"along [1−10]": 2.8, "along [110]": "over 50", "along c": "over 50"}, "hole_density_of_states_mass_mₑ": 6.0, "effective_density_of_valence_states_at_300_K_per_cm3": 3.7e+20, "distance_to_the_next_valence_band_of_its_spin_eV": 0.07}, "structure": {"cell": {"a": 6.159, "b": 6.165, "c": 15.444, "alpha": 89.7, "beta": 89.63, "gamma": 60.13}, "sites": [["Ca", "1a", 0, 0, 0], ["Ca", "1a", 0.0004, 0.9998, 0.372], ["Ca", "1a", 0.3346, 0.3338, 0.4211], ["Ca", "1a", 0.6653, 0.6649, 0.7128], ["Ca", "1a", 0.6694, 0.6696, 0.0881], ["Ca", "1a", 0.9986, 0.9992, 0.7532], ["V", "1a", 0.1705, 0.1747, 0.2072], ["V", "1a", 0.1764, 0.6583, 0.2068], ["V", "1a", 0.3249, 0.8362, 0.5419], ["V", "1a", 0.3329, 0.3322, 0.6635], ["V", "1a", 0.335, 0.3338, 0.041], ["V", "1a", 0.4972, 0.4974, 0.8791], ["V", "1a", 0.4979, 0.9939, 0.8792], ["V", "1a", 0.6592, 0.1724, 0.2066], ["V", "1a", 0.6681, 0.667, 0.3307], ["V", "1a", 0.8346, 0.834, 0.5422], ["V", "1a", 0.8374, 0.3238, 0.542], ["V", "1a", 0.9936, 0.4992, 0.8793], ["O", "1a", 0.0014, 0.0009, 0.1474], ["O", "1a", 0.0559, 0.4883, 0.1302], ["O", "1a", 0.1456, 0.7054, 0.476], ["O", "1a", 0.148, 0.1459, 0.4757], ["O", "1a", 0.188, 0.6115, 0.9561], ["O", "1a", 0.1894, 0.1921, 0.9512], ["O", "1a", 0.3315, 0.3312, 0.7883], ["O", "1a", 0.3345, 0.3336, 0.2746], ["O", "1a", 0.3379, 0.8242, 0.279], ["O", "1a", 0.3621, 0.8128, 0.8162], ["O", "1a", 0.4614, 0.0564, 0.1296], ["O", "1a", 0.4915, 0.4634, 0.1321], ["O", "1a", 0.502, 0.9914, 0.615], ["O", "1a", 0.5042, 0.5036, 0.6134], ["O", "1a", 0.6111, 0.1863, 0.9561], ["O", "1a", 0.6616, 0.6629, 0.9485], ["O", "1a", 0.6665, 0.6644, 0.4573], ["O", "1a", 0.7061, 0.145, 0.4762], ["O", "1a", 0.8132, 0.3626, 0.8162], ["O", "1a", 0.8157, 0.8163, 0.8159], ["O", "1a", 0.8246, 0.841, 0.2793], ["O", "1a", 0.8428, 0.3366, 0.2793], ["O", "1a", 0.9922, 0.5014, 0.6149], ["O", "1a", 0.9978, 0.9973, 0.6115]], "relaxed_in": "r²SCAN+U (U = 1 eV on V)", "starting_structure": "a calculated one from the Materials Project"}, "ground_state": {"method": "r²SCAN+U", "program": "dft", "energy_above_hull_meV_per_atom": 107, "magnetic_order": "antiferromagnetic", "kind_of_order_is_decided_in_this_method": false}, "notes_on_the_results": {"notes": ["Electrons: 31.5 mₑ at 3° from [1−10], 100 at 3° from [110] and over 29000 along c, with a harmonic mean of 72. Their density-of-states mass, with all bands and valleys, is 14.2 mₑ. At the edge's own wavevector, the next band of its spin lies 0.10 eV higher. Among the states within 0.1 eV of the edge, that vertical distance falls to about 0.01 eV.", "Holes: 2.82 mₑ along [1−10], 110 along [110] and over 100000 along c, with a harmonic mean of 8.25. Their density-of-states mass, with all bands and valleys, is 5.99 mₑ. At the edge's own wavevector, the next band of its spin lies 0.14 eV lower. Among the states within 0.1 eV of the edge, that vertical distance falls to about 0.07 eV.", "The gap of these bands, 0.75 eV, is well under HSE06's, 2.16, but HSE06 can overstate the gaps of such compounds, so either may be the nearer.", "The magnetic cell is twice as large as the crystal's primitive cell. That folds the bands, so the next band can be the same one, brought from another wavevector.", "The remaining notes are on the crystal's structure and ground state.", "The crystal's relaxation began in space group P3m1 with 42 atoms in the primitive cell, and didn't keep that symmetry.", "The crystal lies 107 meV per atom above another structure of this formula, one from the Materials Project in space group P2_1/c.", "The magnetic order is undecided, since the lowest states are too close to rank with confidence."], "on_the_method": {"known_error": "We have no test on magnets or on bands as narrow as its electrons' and holes', whose masses depend strongly on the functional and the U, and whose real carriers often hop as small polarons."}}, "run_times": {"this_property": ["r²SCAN+U single point with band energies, 7 runs (84 atoms, 36 k-points, spin-polarised): from 1.9 min (bands at 1 k-point) to 21 min (bands at 160 k-points) on 16 vCPUs, summing to 88 min.", "BoltzTraP2, band interpolation and Boltzmann transport (84 atoms, 26 bands, 196 irreducible k-points): 3 s on 4 vCPUs (AMD EPYC).", "Together these used 24 vCPU-hours."]}}